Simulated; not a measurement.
{"formula": "Ge", "space_group": "Fd-3m", "property": "point defect", "of": {"defect": "Bi on Ge's site"}, "method": {"name": "DD-RSH-CAM supercell at one k-point, with the atoms relaxed from where r²SCAN left them after a search in PBEsol, and corrected for its size, with r²SCAN's changes of energy in a larger supercell of 128 atoms", "program": "VASP 6.6.1, with our DFT code for the band gap and the permittivities, and pydefect 0.10.1 for the correction", "known_error": "This sort of defect wasn't checked systematically, but donors' levels deeper than 0.1 eV were 0.4 eV from measured ones on average, and anion vacancies' 0.2 eV; those tests had no larger supercell and no relaxation in the hybrid. This method failed a later check on impurities in Ge, which was that check's only host with a gap under 1 eV. It missed 3 of 7 measured levels, and we allowed at most a fifth. With each missed one put at a band edge, it was off by 30% of the gap on average, and a guess of mid-gap by 38%. That leaves out 23 more, which it hadn't settled or hadn't been run for."}, "notes": ["Spin–orbit coupling is left out, and could move a level in the 6p shell of Bi by half an eV or more, though hardly one in its 6s shell.", "A shallow level's depth isn't the hybrid's own, since the model takes its mass and permittivity from the study in r²SCAN."], "caution": "Some of these results are doubtful; see the notes after them.", "structure": {"origin_choice": 2, "cell": {"a": 5.673}, "sites": [["Ge", "8a", 0.125, 0.125, 0.125]], "relaxed_in": "r²SCAN", "starting_structure": "a measured one from the Crystallography Open Database"}, "values": {"host_band_gap_eV": 0.69, "stable_charges": [1, 0], "transition_levels": [{"charges": "+1/0", "above_valence_band_eV": 0.69, "below_conduction_band_eV": 0.0, "kind": "shallow donor"}]}, "measured": ["Measured on Ge (Fd-3m): defect level below the conduction band 13 meV (for Bi, donor).", "Measured on Ge (Fd-3m): defect level below the conduction band 0.012 eV (for Bi, donor, impurity concentration below 5e15 cm-3).", "Measured on Ge (Fd-3m): defect level below the conduction band 0.0125 eV (for Bi, donor, ground state).", "Measured on Ge (Fd-3m): defect level below the conduction band 12.8 meV (for Bi, donor)."], "ground_state": {"method": "r²SCAN", "program": "our DFT code", "energy_above_hull_meV_per_atom": 0, "magnetic_order": "none"}, "notes_on_the_results": {"notes": ["Charges from +1 to −1 were calculated, in a supercell of 54 atoms whose images lie 12.0 Å apart. There, at one mean-value k-point, away from Γ, VASP relaxed twelve defect structures with PBEsol, and then, with r²SCAN, the best at each charge that the defect held. A relaxation stops, often at its first step in the second functional, once it is predicted to gain under 4 meV more in the first or 8 meV in the second, and that gain is counted. One that runs out of steps may have up to 50 meV left. The size correction (after Kumagai and Oba) uses a static permittivity of 17.5. Across a direct gap of only 0.37 eV that permittivity may be too large, and so the correction too small.", "VASP then relaxed the perfect cell and three of the defect's structures in DD-RSH-CAM, on the same lattice. The perfect cell's atoms hardly moved. The valence-band top is the perfect cell's highest level, moved by r²SCAN's step from its k-point to the true top, and the gap of 0.7 eV is DD-RSH-CAM's by our DFT code. DD-RSH-CAM's share of exact exchange falls from 100% at short range to 6% at long range, which is the inverse of the crystal's electronic permittivity, and is half way between at 0.4 Å.", "With r²SCAN, VASP also relaxed the states that are stable or nearly so in a larger supercell, of 128 atoms whose images lie 16.0 Å apart, and corrected them likewise. That changed their energies by −0.03 eV at +1 and +0.06 eV at −1. DD-RSH-CAM wasn't run in that cell, and its energies at those charges are given the same changes.", "As the Fermi level rises through the gap, the defect's charge goes from +1 to 0. (+1/0) is shallow: no deeper state of its electron was found, and a hydrogen-like model with a calculated band mass of 0.048 free-electron masses binds it by under 0.01 eV. No negative state was found to be stable in the gap (though the crossing (+1/−1) lies only 0.28 eV inside the conduction band).", "Counting from the valence-band top, the study from r²SCAN's energies, in HSE06's gap of 0.8 eV, has (+1/0) shallow, under 0.01 eV from the conduction-band bottom by a hydrogen-like model.", "At a charge of +1, it has 4 Ge at 2.68 Å, where Ge had 4 Ge at 2.46 Å.", "At a charge of −1 it can rearrange, but the best such structure that was found misses being stable by 0.57 eV where it comes nearest: it has 4 Ge at 2.72 to 3.21 Å, where Ge had 4 Ge at 2.46 Å, and lies 0.6 Å off the site, and one Ge atom has moved 1.4 Å away from the defect's site.", "The defect's own relaxation in DD-RSH-CAM gained 0.00 eV at +1, 0.01 eV at 0 and 0.02 eV at −1.", "With so narrow a gap in r²SCAN the bands are far from parabolic, so the band mass is rough, and so is a shallow level's depth. Only the nearest neighbours are listed, so longer bonds may be left out.", "The functionals r²SCAN, HSE06 and DD-RSH-CAM agree that this defect can turn positive (a donor level), and that it is stable at a charge of +1 and 0. A level counts here however deep it is, and needn't dope the crystal. The one level that can be compared is (+1/0): r²SCAN, HSE06 and DD-RSH-CAM make it shallow by the same hydrogen-like model, and differ by 1% of the gap. These results aren't independent: each hybrid starts from r²SCAN's structures and spins and tries no other charge, and r²SCAN takes HSE06's band edges.", "Across a series of dopants on Ge's site in this crystal, r²SCAN, HSE06 and DD-RSH-CAM mostly agree on the trend of the levels that all three give as values. Among 17 dopants, 51 pairs of those levels have the same charges and lie at least 5% of the gap apart in some functional, and all three put 48 of these pairs in the same order. That leaves out any level that one of them doesn't settle, on which they may agree less. On whether a dopant can turn positive, negative, both or neither anywhere in the gap, they agree for 21 of the 24 whose stable charges all three give.", "The remaining notes are on the crystal's structure and ground state.", "In r²SCAN, a gap as narrow as this crystal's is often half the real one, or less."]}, "run_times": {"this_property": ["Our DFT code, r²SCAN DFPT permittivity and Born charges with their ground state (2 atoms, 9×9×9 k-mesh, further k-points of its own for the field's response): 17 s on 4 vCPUs (Intel Xeon).", "Our DFT code, RPA@r²SCAN dielectric matrix at one q-point with its ground state (2 atoms, 2×2×2 k-mesh, 410 empty bands, 150 eV screening cutoff): 4 s on 4 vCPUs (Intel Xeon).", "Our DFT code, DD-RSH-CAM single point (2 atoms, 7×7×7 k-mesh): 5 s on 16 vCPUs (AMD EPYC).", "Our DFT code, DD-RSH-CAM's screened stand-in single point with band energies (2 atoms, 7×7×7 k-mesh, bands at 3 k-points): 13 s on 16 vCPUs (AMD EPYC).", "Our DFT code, r²SCAN single point (2 atoms, 6×6×6 k-mesh): 4 s on 4 vCPUs (Intel Xeon).", "Our DFT code, HSE06 single point with band energies (2 atoms, 7×7×7 k-mesh, bands at 3 k-points): 10 s on 16 vCPUs (AMD EPYC).", "Our DFT code, r²SCAN single point with band energies (2 atoms, 7×7×7 k-mesh, bands at 4 k-points): 5 s on 4 vCPUs (Intel Xeon).", "Our DFT code, r²SCAN DFPT Γ-point phonons, permittivity and Born charges with their ground state (2 atoms, 9×9×9 k-mesh, further k-points of its own for the field's response): 20 s on 4 vCPUs (Intel Xeon).", "pydefect, finite-size charge corrections, 15 runs: 1 to 3 s each on 4 vCPUs (AMD EPYC), summing to 35 s.", "Its runs, timed or not, include those on the perfect crystal, and the semilocal search for the defect's structures."]}}